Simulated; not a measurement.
{"formula": "InN", "space_group": "F-43m", "property": "point defect", "of": {"defect": "Mg on In's site"}, "method": {"name": "HSE06 supercell at one k-point, with the atoms held where r²SCAN left them after a search in PBEsol, and corrected for its size", "program": "VASP 6.6.1, with our DFT code for the band gap and the permittivities, and pydefect 0.10.1 for the correction", "known_error": "Only two deep acceptors' levels were checked, which were 0.06 and 0.13 eV deeper than measured; those tests had no host whose gap r²SCAN closes."}, "notes": ["A shallow level's depth isn't the hybrid's own, since the model takes its mass and permittivity from the study in r²SCAN."], "caution": "Some of these results are doubtful; see the notes after them.", "values": {"host_band_gap_eV": 0.47, "stable_charges": [0, -1], "transition_levels": [{"charges": "0/-1", "above_valence_band_eV": 0.15, "below_conduction_band_eV": 0.32, "kind": "shallow acceptor"}]}, "measured": ["Measured on InN (P63mc): defect level above the valence band 61 meV (for Mg, acceptor, approximate, low temperature, partially carrier-compensated layers, photoluminescence).", "Measured on InN (P63mc): defect level above the valence band 0.1 eV (for Mg, acceptor, Mg on In site, approximate value).", "Measured on InN (P63mc): defect level above the valence band 0.06 eV (for Mg, acceptor).", "Measured on InN (P63mc): defect level above the valence band 60 meV, or 0.06 eV (for Mg, acceptor, approximate, photoluminescence).", "Measured on InN (wurtzite, P63mc): defect level above the valence band 60 meV, or 0.06 eV (for Mg, acceptor activation energy)."], "structure": {"cell": {"a": 4.999}, "sites": [["In", "4a", 0, 0, 0], ["N", "4c", 0.25, 0.25, 0.25]], "relaxed_in": "r²SCAN", "starting_structure": "a calculated one from the Open Quantum Materials Database"}, "ground_state": {"method": "r²SCAN", "program": "our DFT code", "energy_above_hull_meV_per_atom": 13, "magnetic_order": "none"}, "notes_on_the_results": {"notes": ["Charges from +1 to −1 were calculated, in a supercell of 54 atoms whose images lie 10.6 Å apart. There, at one mean-value k-point, away from Γ, VASP relaxed ten defect structures with PBEsol, and then, with r²SCAN, the best at each charge that the defect held. A relaxation stops, often at its first step in the second functional, once it is predicted to gain under 4 meV more in the first or 8 meV in the second, and that gain is counted. One that runs out of steps may have up to 50 meV left. The size correction (after Kumagai and Oba) uses a static permittivity of 12.7, from our DFT code's perturbation theory with r²SCAN. That functional gives this crystal next to no gap, so the permittivity is a rough one, from a coarse k-mesh that avoids the points of high symmetry, and with the response to a field in HSE06.", "VASP then ran HSE06 on two of the defect's structures and on the perfect cell, with the atoms held. Those are the states that were stable in r²SCAN or might become so, and the hybrid hasn't tested any other charge. The valence-band top is the perfect cell's highest level, moved by r²SCAN's step from its k-point to the true top, and the gap of 0.5 eV is HSE06's by our DFT code.", "As the Fermi level rises through the gap, the defect's charge goes from 0 to −1. (0/−1) is shallow: no deeper state of its hole was found, and a hydrogen-like model with a calculated band mass of 1.8 free-electron masses binds it by roughly 0.15 eV. No positive state was found to be stable in the gap.", "Counting from the valence-band top, the study from r²SCAN's energies, in the same gap, has (0/−1) shallow, about 0.15 eV from the valence-band top by a hydrogen-like model.", "At a charge of −1, it has 4 N at 2.09 Å, where In had 4 N at 2.16 Å.", "In HSE06 some of the charge is in a band at a charge of 0, so that state is left out.", "These further numbers aren't settled. A state at a charge of 0 isn't counted, since some of the charge is in a band. If it is counted, then by HSE06's own states, at 0 and −1, (0/−1) lies 0.22 eV below the conduction-band bottom. The energy of so spread a hole depends on the cell. At its one k-point, the perfect crystal's highest filled level lies 0.09 eV below the valence-band top, and the hole gains up to 0.16 eV by exchange with itself.", "With so narrow a gap in r²SCAN the bands are far from parabolic, so the band mass is rough, and so is a shallow level's depth. Only the nearest neighbours are listed, so longer bonds may be left out.", "In r²SCAN the crystal's bands meet or nearly do, so its step to the valence-band top is rough.", "The remaining notes are on the crystal's structure and ground state.", "The crystal lies 13 meV per atom above another structure of this formula, a measured one (COD 1010169) in space group P6_3mc.", "The ground state's bands, in r²SCAN, touch or overlap only slightly, and that functional can close a real gap."]}, "run_times": {"this_property": ["Our DFT code, r²SCAN single point, 2 runs (2 atoms): 3 s (7×7×7 k-mesh) and 6 s (19×19×19 k-mesh) on 4 vCPUs (AMD EPYC).", "Our DFT code, HSE06 single point (2 atoms, 8×8×8 k-mesh): 4 s on 16 vCPUs (AMD EPYC).", "Our DFT code, HSE06 single point with band energies (2 atoms, 8×8×8 k-mesh, bands at 2 k-points): 9 s on 16 vCPUs (AMD EPYC).", "Our DFT code, r²SCAN single point with band energies (2 atoms, 8×8×8 k-mesh, bands at 4 k-points): 4 s on 4 vCPUs (AMD EPYC).", "Our DFT code, r²SCAN DFPT permittivity and Born charges with their ground state, stopped by an error (2 atoms, 6×6×6 k-mesh): 2 s on 16 vCPUs (AMD EPYC).", "Our DFT code, HSE06 DFPT permittivity and Born charges with their ground state (2 atoms, 6×6×6 k-mesh): 2.7 min on 16 vCPUs (Intel Xeon).", "Our DFT code, r²SCAN DFPT Γ-point phonons with their ground state (2 atoms, 6×6×6 k-mesh): 13 s on 4 vCPUs (AMD EPYC).", "pydefect, finite-size charge corrections, 11 runs: 2 s each on 4 vCPUs (AMD EPYC), summing to 22 s.", "Its runs, timed or not, include those on the perfect crystal, and the semilocal search for the defect's structures."]}}